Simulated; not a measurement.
{"formula": "YbPtAs", "space_group": "P6_3/mmc", "property": "magnetic ground state among collinear orders", "method": {"name": "r²SCAN", "program": "dft", "known_error": "On compounds of Ce, Yb and the actinides in our tests, it told rightly whether a magnet has a net moment or is an antiferromagnet in 29 of 41, and gave moments to 30 of 43 that have no magnetic order. Its competing phases and elements may have used any of our builds. Put on one zero, their energies agreed within 0.13 meV per atom in nine of ten, but about one magnetic run in fifty ended in another state."}, "notes": ["The moments are spins alone, and a site's is that within a sphere whose radius is about 0.4 of its atom's shortest bond.", "A label such as Yb1 counts that element's sites, in the structure's order.", "The values with spin–orbit coupling rest on a further run, with no atom moved and the spins started along c. All the others leave it out.", "r²SCAN binds trivalent Yb too weakly, by about 0.6 eV for each Yb atom beyond its usual error, and divalent YbCl₂ by 0.4, in our tests against measurement. It also puts Yb's filled 4f levels too high, which narrows the gap of a compound of divalent Yb or closes it."], "caution": "Some of these results are doubtful; see the notes after them.", "values": {"magnetic_order": "antiferromagnetic", "kind_of_order_is_decided_in_this_method": true, "net_moment_μB_per_formula_unit": 0.0, "site_moments_μB": {"Yb1": [0.34, -0.34], "Yb2": [0.36, -0.36]}, "with_spin_orbit": {"sizes_of_spin_moments_μB": {"Yb": 0.22}}, "without_it_on_the_same_k_points": {"sizes_of_spin_moments_μB": {"Yb": 0.36}}, "list_of_orders": [{"order": "the ground state's order (spins opposed in none of the Yb1–Yb2 pairs at 3.96 Å and 2/3 of the Yb1–Yb1 pairs at 4.23 Å)", "energy_meV_per_magnetic_atom": -12.2}, {"order": "spins opposed in half of the Yb1–Yb2 pairs at 3.96 Å and 2/3 of the Yb1–Yb1 pairs at 4.23 Å", "energy_meV_per_magnetic_atom": -11.6}, {"order": "spins opposed in all of the Yb1–Yb2 pairs at 3.96 Å and 2/3 of the Yb1–Yb1 pairs at 4.23 Å", "energy_meV_per_magnetic_atom": -11.5}, {"order": "parallel spins", "energy_meV_per_magnetic_atom": 0}]}, "structure": {"cell": {"a": 4.236, "c": 15.804}, "sites": [["Yb", "2a", 0, 0, 0], ["Yb", "2b", 0, 0, 0.25], ["Pt", "4f", "1/3", "2/3", 0.127], ["As", "4f", "1/3", "2/3", 0.623]], "relaxed_in": "r²SCAN", "starting_structure": "a calculated one from the Materials Project"}, "ground_state": {"method": "r²SCAN", "program": "dft", "energy_above_hull_meV_per_atom": 0}, "notes_on_the_results": {"notes": ["By their coarse meshes of k-points, the list's energies can be several meV off.", "Spins are parallel out to 3.95 Å, and opposed in 2/3 of the Yb1–Yb1 pairs at 4.24 Å and in 2/3 of the Yb2–Yb2 pairs at 4.24 Å. The spins form alternating (100) layers, 3.7 Å apart. DFT often gives a metal weak moments that the real one lacks, so this one's may not be real.", "This is the lowest state found from seven collinear starts. The list's distances and energies, per Yb, are from rougher runs with fewer k-points, on the structure relaxed from parallel spins. With the two compared states relaxed and with the full k-points, this state lies 11.4 meV per Yb below parallel spins. The list leaves out further states, from +2.9 up.", "Spin–orbit coupling takes the ground state's density of states at the Fermi level from 1.39 to 2.31 per eV per atom. So large a change may come from a sharp peak, and is then unreliable."]}}